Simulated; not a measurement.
{"formula": "Mg2Pd3Pt", "space_group": "Cmmm", "property": "electric field gradients and quadrupole couplings", "method": {"name": "r²SCAN", "program": "our DFT code", "known_error": "These runs use's own PAW data, which differ from the ground state's."}, "notes": ["The gradients are for atoms at rest. Vzz is the tensor's principal value of largest size. A coupling is the size of eQVzz/h, for the isotope's tabulated quadrupole moment Q (Stone, IAEA, INDC(NDS)-0833, 2021). A site's number counts its element's sites in the structure's order.", "Spin–orbit coupling is left out, which can move the gradients at and beside Pt. In our tests it moved some heavy elements' by next to nothing, and Bi's in Bi₂Se₃ by over half.", "We haven't compared a gradient at Pt with measurement, so the known error doesn't cover it."], "caution": "Some of these results are doubtful; see the notes after them.", "values": {"sites": {"Mg": {"Vzz_1e21_V_per_m2": 0.23, "asymmetry": 0.83, "isotope": "25Mg", "quadrupole_coupling_size_MHz": 1.13, "highest_NQR_line_MHz": 0.306}, "Pd1": {"Vzz_1e21_V_per_m2": -5.48, "asymmetry": 0.18, "isotope": "105Pd", "quadrupole_coupling_size_MHz": 87.4, "highest_NQR_line_MHz": 26.0}, "Pd2": {"Vzz_1e21_V_per_m2": -5.23, "asymmetry": 0.82, "isotope": "105Pd", "quadrupole_coupling_size_MHz": 83.4, "highest_NQR_line_MHz": 22.7}, "Pt": {"Vzz_1e21_V_per_m2": -4.16, "asymmetry": 0.13, "Vzz_axis": "along c"}}}, "structure": {"cell": {"a": 4.008, "b": 12.217, "c": 3.78}, "sites": [["Mg", "4i", 0, 0.3437, 0], ["Pd", "2c", 0.5, 0, 0.5], ["Pd", "4j", 0, 0.1693, 0.5], ["Pt", "2a", 0, 0, 0]], "relaxed_in": "r²SCAN", "starting_structure": "a calculated one from the Alexandria database"}, "ground_state": {"method": "r²SCAN", "program": "our DFT code", "energy_above_hull_meV_per_atom": 28, "magnetic_order": "none"}, "notes_on_the_results": {"notes": ["By Löwdin's projections in our DFT code, Pt's d orbitals hold 9.26 electrons, and dxy + dx²−y² − (dxz + dyz)/2 − dz² is +0.09, with z along the axis of Vzz. These counts move charge from anions to cations, so they compare only between sites with like neighbours, and to about 0.03 electron. A positive imbalance makes Vzz more positive, but uneven p orbitals, which aren't counted, often outweigh it.", "The gradient at Pd1, Pd2 and Pt is what is left of large parts that cancel. In our repeats of gradients over 0.3 × 10²¹ V/m² that passed our other checks, our DFT code's and VASP's sizes differed by over a quarter at 3 of 36 sites of Pd.", "At Mg, Pd1 and Pd2, a coarser mesh of k-points may change the gradient by up to a quarter, or by 0.04 × 10²¹ V/m² where it is small.", "Where the asymmetry is near 1, Vzz's sign and axis say little."]}, "run_times": {"this_property": ["Our DFT code, r²SCAN single point with electric field gradients (6 atoms, 4,200 k-points): 1.8 min on 4 vCPUs (Intel Xeon).", "Our DFT code, r²SCAN single point with electric field gradients on a coarser k-mesh as a check (6 atoms, 2,080 k-points): 62 s on 4 vCPUs (Intel Xeon).", "Our DFT code, r²SCAN single point (6 atoms, 864 k-points): 24 s on 4 vCPUs (AMD EPYC).", "Together these used 13 vCPU-minutes."]}}